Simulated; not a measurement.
{"formula": "La2CoZn16", "space_group": "R3m", "property": "Bader charges", "method": {"name": "r²SCAN, with Bader's analysis of the density", "program": "our DFT code", "known_error": "In our tests on over 100 crystals, our DFT code's and VASP's mean charges of an element differed by 0.01 e in the median, and by about 0.3 e at most, in perchlorates, where our DFT code's match a calculation with all the electrons."}, "notes": ["Sites are numbered by element in the order of the structure's list, and are given only where an element's atoms differ by 0.05 e or more.", "A Bader charge is not an oxidation state: in a salt it's usually smaller, and in an alloy it also counts how the atoms share the space.", "Our own script averages the atoms' charges, and gives any maximum of the density on a bond between two like atoms of a non-metal or metalloid to those atoms.", "Electrons between the atoms, as in an electride, count as an atom's unless the density has a maximum there.", "The remaining notes are on the crystal's structure and ground state.", "r²SCAN puts the magnetic metals Cr, Fe and Co too low in energy beside many of their compounds, so one that has been made can seem unstable, most of all where that element is among its competing phases.", "r²SCAN can give a metal moments that are too large, or that the real one lacks, and can choose the wrong order."], "structure": {"cell": {"a": 8.991, "c": 13.153}, "sites": [["La", "3a", 0, 0, 0], ["La", "3a", 0, 0, 0.3279], ["Co", "3a", 0, 0, 0.5661], ["Zn", "3a", 0, 0, 0.7591], ["Zn", "9b", 0.1613, 0.8387, 0.495], ["Zn", "9b", 0.1658, 0.8342, 0.1503], ["Zn", "9b", 0.169, 0.831, 0.8417], ["Zn", "18c", -0.0001, 0.2843, 0.6615]], "relaxed_in": "r²SCAN", "starting_structure": "a guess, made by putting other elements into a known structure and scaling its cell"}, "values": {"mean_charges_e": {"La": 1.4, "Co": -0.12, "Zn": -0.17}, "charges_of_unlike_sites_e": {"Zn1": -0.09, "Zn2": -0.12, "Zn3": -0.2, "Zn4": -0.21, "Zn5": -0.16}, "mean_basin_volumes_Å3": {"La": 22.2, "Co": 14.5, "Zn": 15.5}}, "ground_state": {"method": "r²SCAN", "program": "our DFT code", "energy_above_hull_meV_per_atom": 32, "magnetic_order": "antiferromagnetic"}, "run_times": {"this_property": ["Our DFT code, r²SCAN single point with Bader charges (38 atoms, 144 k-points, spin-polarised): 4.5 min on 16 vCPUs (Intel Xeon)."]}}